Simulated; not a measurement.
{"reaction": "Pt(EtCp)2 → Pt(EtCp) + EtCp", "what": "Loss of EtCp from bis(ethylcyclopentadienyl)platinum as a radical, in the gas", "ligands": {"EtCp": "ethylcyclopentadienyl"}, "about": "Each species is calculated as one uncharged molecule in vacuum, in its lowest form found, whatever its form in a real solid, liquid or vapour. Molecules are chosen to fill series, and some have never been made.", "series": ["Loss of EtCp from M(EtCp)2 as a radical, in the gas", "Loss of X from PtX2 as a radical, in the gas"], "method": {"program": "The DFT code, in Gaussian basis sets, with all electrons and scalar relativity (X2C).", "structures": "Shapes, conformers and spins were searched with the learned potential OrbMol-v2. The lowest few of each spin were then relaxed in PBE0-D3(BJ), which also gave the harmonic vibrations. That used x2c-TZVPPall on C and H, and the energies' basis on other atoms.", "energies": "Single points on those structures, each with a search for lower electronic states, in x2c-TZVPPall (quadruple zeta from K on) with added diffuse functions, and with no counterpoise correction. Open shells are unrestricted, and so is a singlet where that lowers it. Each species has the spin that is lowest in ωB97M-V, which is the main method. ωB97M(2) is a double hybrid. Its second-order term can fail badly for a partly filled d shell, above all in the first row.", "CCSD(T)": "On restricted Hartree–Fock orbitals, in x2c-TZVPPall, plus MP2's change on going to x2c-QZVPPall with added diffuse functions. Hf to Hg instead have cc-pwCVTZ-PP and cc-pwCVQZ-PP, with core potentials. The valence is correlated, with any shells just under it, and the rest is frozen. It isn't extrapolated to a complete basis.", "thermal_terms": "An ideal gas at 1 bar, of rigid rotors with PBE0-D3(BJ)'s unscaled harmonic vibrations. The entropy of modes under about 100 cm⁻¹ is damped by Grimme's formula. Only one conformer counts, so entropies and free energies of floppy molecules are rough. All the methods share these terms, and the spin–orbit shift.", "charges_and_bond_orders": "Intrinsic charges and spin populations come from the DFT code's own form of intrinsic atomic orbitals, and bond orders are Wiberg–Mayer indices in similar orbitals.", "spin_orbit_coupling": "Its shift is that of self-consistent two-component PBE0, in a triple-zeta basis with spin–orbit core potentials on heavy atoms. A light degenerate radical has its first-order lowering instead, and a free F, Cl or Br atom has its hydride's shift plus that lowering (an atom's from the DFT code's built-in PBE atom)."}, "check_against_measurements": "This reaction counts as unchecked, as the check had too few cases like it. On 30 measured transition metals' bond enthalpies (nearly all to F, Cl or methyl, and none of them to Zr or Hf), ωB97M-V is off by a mean of 18 kJ/mol (4.8%), and passes the marks that were set beforehand.", "check_of_the_search": "Of 139 random reactions that were searched again, with 2.5 times the effort and other random starts, 0 of 263 species and 2 of 32 saddles came out over 4 kJ/mol lower. The largest fall in a barrier was 41 kJ/mol (13%). The reaction enthalpies moved by a mean of 0.1 kJ/mol (0.04%). That leaves out 1 whose repeat hadn't ended.", "products_less_reactants": {"enthalpy_at_298_K_kJ_per_mol": {"ωB97M-V": 333.7, "PBE0-D3(BJ)": 321.5, "r²SCAN-D4": 308.0, "ωB97M(2)": 368.4, "CCSD(T)": 342.1}, "agreement": "The 5 values agree on its sign. They span 60 kJ/mol, or 18% of ωB97M-V's.", "its_parts_kJ_per_mol": {"ωB97M-V electronic energy": 344.9, "spin–orbit shift": 2.0, "PBE0-D3(BJ) zero-point energy": -14.2, "heating to 298 K": 1.1}, "PBE0-D3(BJ)_entropy_at_298_K_J_per_mol_K": 224, "ωB97M-V_Gibbs_energy_at_1_bar_kJ_per_mol": {"298 K": 267, "500 K": 219, "700 K": 172}, "D3(BJ)_dispersion's_part_of_PBE0's_value_kJ_per_mol": 22.8}, "the_broken_bond_in_PBE0-D3(BJ)": {"ligand": "EtCp", "binds": "by 3 of its 5 possible donor atoms", "distances_Å": {"Pt–C": [2.1, 2.204, 2.258, 2.754, 2.785]}, "sum_of_those_bonds'_orders": 1.18, "ligand's_intrinsic_charge_e": -0.31, "ligand's_Bader_charge_e": -0.14, "electronic_energy_to_part_the_unrelaxed_fragments_kJ_per_mol": 407, "their_relaxation_afterwards_kJ_per_mol": {"the rest": -36, "the ligand": -37}}, "ceilings_on_the_rate": {"method": "A rough ceiling, as no path was searched: the equilibrium constant, times the rate at which the two products would rejoin if every collision of hard spheres 5 Å across did so, and at most kT/h. A barrier to rejoining, a change of spin or the need to line up makes the real rate lower, perhaps by powers of ten. It's the forward rate alone, in the high-pressure limit, so a small molecule at a reactor's pressure can be far slower, and a surface far faster. The rates aren't checked against measurements, and an error of 10 kJ/mol changes one 8-fold at 300 °C. The methods share their entropies, whose error can be tenfold too, and isn't in the spread.", "200 °C": {"log10_of_the_rate_per_s": {"ωB97M-V": -15.3, "PBE0-D3(BJ)": -13.9, "r²SCAN-D4": -12.4, "ωB97M(2)": -19.1, "CCSD(T)": -16.2}, "spread_across_methods_in_powers_of_ten": 6.7, "in_ωB97M-V": {"set_by": "the products' parting", "ΔH_kJ_per_mol": 332, "log10_of_the_prefactor_of_exp(−ΔH/RT)_per_s": 21.4}}, "300 °C": {"log10_of_the_rate_per_s": {"ωB97M-V": -8.8, "PBE0-D3(BJ)": -7.7, "r²SCAN-D4": -6.5, "ωB97M(2)": -12.0, "CCSD(T)": -9.6}, "spread_across_methods_in_powers_of_ten": 5.5, "in_ωB97M-V": {"set_by": "the products' parting", "ΔH_kJ_per_mol": 331, "log10_of_the_prefactor_of_exp(−ΔH/RT)_per_s": 21.4}}, "400 °C": {"log10_of_the_rate_per_s": {"ωB97M-V": -4.3, "PBE0-D3(BJ)": -3.3, "r²SCAN-D4": -2.3, "ωB97M(2)": -6.9, "CCSD(T)": -4.9}, "spread_across_methods_in_powers_of_ten": 4.7, "in_ωB97M-V": {"set_by": "the products' parting", "ΔH_kJ_per_mol": 330, "log10_of_the_prefactor_of_exp(−ΔH/RT)_per_s": 21.4}}}, "species": [{"species": "Pt(EtCp)2", "name": "bis(ethylcyclopentadienyl)platinum", "formula": "C14H18Pt", "spin": "singlet", "spins_tried": ["singlet", "triplet"], "starts_relaxed": {"by the learned potential": 98, "by DFT, until clearly higher": 6}, "in_PBE0-D3(BJ)": {"bonds_to_the_centre": [{"ligand": "EtCp", "count": 2, "binds": "by 3 of its 5 possible donor atoms", "distances_Å": {"Pt–C": [2.1, 2.204, 2.258, 2.754, 2.785]}, "sum_of_those_bonds'_orders": 1.18, "ligand's_intrinsic_charge_e": -0.31}], "angles_degrees": {"EtCp–Pt–EtCp": [176]}, "centre's_charge_e": {"intrinsic": 0.63, "Bader": 0.28}, "dipole_moment_D": 0.39, "highest_filled_level_eV": -4.98, "orbital_gap_eV": 3.48, "zero_point_energy_kJ_per_mol": 734.3, "entropy_at_298_K_J_per_mol_K": 522, "strongest_harmonic_infrared_bands_[cm⁻¹,km/mol]": [[834, 67], [1385, 38], [3029, 73], [3049, 43], [3127, 144]], "atoms_Å": "Pt 0.000 0.000 0.000; C 2.201 0.128 -0.007; C 2.246 1.552 -0.363; C 2.837 2.080 -1.621; C 2.124 1.570 -2.871; C 1.553 2.235 0.591; C 1.031 1.276 1.551; C 1.647 0.015 1.303; H 2.778 -0.639 -0.502; H 3.895 1.798 -1.675; H 2.807 3.172 -1.596; H 1.074 1.866 -2.860; H 2.156 0.481 -2.922; H 2.588 1.968 -3.776; H 1.315 3.289 0.575; H 0.498 1.532 2.455; H 1.683 -0.838 1.963; C -1.077 -1.024 -1.628; C -1.427 -2.205 -0.828; C -0.951 -3.583 -1.121; C 0.568 -3.715 -1.043; C -2.133 -1.771 0.255; C -2.226 -0.322 0.189; C -1.787 0.097 -1.100; H -0.637 -1.068 -2.614; H -1.420 -4.277 -0.418; H -1.283 -3.879 -2.122; H 0.884 -4.734 -1.273; H 1.055 -3.040 -1.748; H 0.924 -3.457 -0.044; H -2.457 -2.377 1.088; H -2.786 0.294 0.877; H -1.953 1.053 -1.571"}}, {"species": "Pt(EtCp)", "name": "(ethylcyclopentadienyl)platinum", "formula": "C7H9Pt", "spin": "doublet", "⟨S²⟩_in_ωB97M-V": 0.783, "spins_tried": ["doublet", "quartet"], "starts_relaxed": {"by the learned potential": 66, "by DFT, until clearly higher": 7}, "in_PBE0-D3(BJ)": {"bonds_to_the_centre": [{"ligand": "EtCp", "count": 1, "binds": "by 2 of its 5 possible donor atoms", "distances_Å": {"Pt–C": [2.055, 2.059, 2.888, 2.895, 3.285]}, "sum_of_those_bonds'_orders": 1.6, "ligand's_intrinsic_charge_e": -0.07}], "centre's_charge_e": {"intrinsic": 0.08, "Bader": -0.04}, "centre's_intrinsic_spin_population": 0.36, "dipole_moment_D": 0.77, "highest_filled_level_eV": -5.49, "orbital_gap_eV": 2.79, "zero_point_energy_kJ_per_mol": 363.3, "entropy_at_298_K_J_per_mol_K": 400, "strongest_harmonic_infrared_bands_[cm⁻¹,km/mol]": [[754, 39], [877, 35], [1509, 29], [3023, 26], [3130, 60]], "atoms_Å": "Pt 0.000 0.000 0.000; C 0.008 -0.996 1.798; C 0.522 -0.124 2.845; C 1.876 -0.231 3.444; C 3.000 -0.010 2.433; C -0.461 0.820 3.148; C -1.575 0.615 2.341; C -1.333 -0.523 1.479; H 0.343 -2.021 1.688; H 1.993 -1.227 3.888; H 1.966 0.487 4.263; H 3.976 -0.106 2.911; H 2.942 -0.738 1.622; H 2.928 0.984 1.989; H -0.341 1.624 3.860; H -2.472 1.218 2.328; H -2.133 -1.142 1.091"}}, {"species": "EtCp", "name": "ethylcyclopentadienyl radical", "formula": "C7H9", "smiles": "CCC1=CC=C[CH]1", "spin": "doublet", "⟨S²⟩_in_ωB97M-V": 0.765}], "run_times": ["search over shapes, conformers and spins, with the learned potential OrbMol-v2, 3 runs (16 to 33 atoms): 31 to 993 s each on 4 vCPUs (AMD EPYC).", "PBE0-D3(BJ) relaxations and vibrations, in the DFT code (33 atoms): 1,331 s on 16 vCPUs (AMD EPYC).", "single points in four functionals, with PBE0's charges and bond orders, in the DFT code (33 atoms): 609 s on 16 vCPUs (AMD EPYC).", "PBE0-D3(BJ) relaxations and vibrations, in the DFT code, 2 runs (16 to 17 atoms): 40 to 1,527 s each on 8 vCPUs (AMD EPYC).", "single points in four functionals, with PBE0's charges and bond orders, in the DFT code, 2 runs (16 to 17 atoms): 56 to 590 s each on 8 vCPUs (AMD EPYC).", "PBE0 single points without and with spin–orbit coupling, in the DFT code (33 atoms): 44 s on 16 vCPUs (Intel Xeon).", "CCSD(T) in a triple-zeta basis, and MP2 in a quadruple-zeta one, in the DFT code (33 atoms): 170 s on one H200.", "PBE0 single points without and with spin–orbit coupling, in the DFT code (17 atoms): 211 s on 8 vCPUs (Intel Xeon).", "CCSD(T) in a triple-zeta basis, and MP2 in a quadruple-zeta one, in the DFT code, in which at least one calculation stopped for want of memory (17 atoms): 386 s on 32 vCPUs (AMD EPYC).", "CCSD(T) in a triple-zeta basis, and MP2 in a quadruple-zeta one, in the DFT code (17 atoms): 1,657 s on 60 vCPUs (Intel Xeon).", "PBE0 single points without and with spin–orbit coupling, in the DFT code (16 atoms): 65 s on 4 vCPUs (AMD EPYC).", "CCSD(T) in a triple-zeta basis, and MP2 in a quadruple-zeta one, in the DFT code (16 atoms): 399 s on 16 vCPUs (AMD EPYC).", "PBE0-D3(BJ) single points of the two unrelaxed fragments, in the DFT code (17 atoms): 22 s on 16 vCPUs (AMD EPYC)."]}